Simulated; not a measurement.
{"formula": "KCoF3", "space_group": "Pm-3m", "property": "the elastic constants, and the bulk, shear and Young's moduli", "method": {"name": "small strains, starting from the crystal as relaxed in vdW-DF3-opt2", "program": "VASP 6.6.1", "run_in": "vdW-DF3-opt2", "as_run": ["VASP strained the relaxed crystal, in vdW-DF3-opt2."], "in_general": "The cell is strained slightly along each independent direction, its atoms are relaxed, and the elastic constants are read from the stresses, in the ground state's own method and magnetic order. The moduli are Hill's means for a dense polycrystal at 0 K. They say how a perfect crystal gives at first, and nothing of when it yields or breaks. Our DFT code, VASP or ABINIT gives the forces and stresses, and our own scripts fit the constants to them. Outside our DFT code they also relax the atoms, and they correct VASP's stress for its cutoff."}, "notes": ["VASP strained the relaxed crystal, in vdW-DF3-opt2."], "caution": "Some of these results are doubtful; see the notes after them.", "structure": {"cell": {"a": 4.053}, "sites": [["K", "1a", 0, 0, 0], ["Co", "1b", 0.5, 0.5, 0.5], ["F", "3c", 0, 0.5, 0.5]], "relaxed_in": "vdW-DF3-opt2", "starting_structure": "a measured one from the Crystallography Open Database"}, "values": {"bulk_modulus_in_GPa": null, "shear_modulus_in_GPa": null, "Young's_modulus_in_GPa": null}, "notes_on_the_results": {"notes": ["Stiffness: no reliable result. The energy jumps in a strained cell, as it does where the electrons end in another state, so the stresses give no reliable elastic constants.", "A linear fit to the stresses all the same gives, in GPa, C₁₁ = −9.6, C₁₂ = 113, C₄₄ = 39.7 (atoms relaxed under strains of about 1%, averaged over magnetic domains). By those the crystal would be mechanically unstable. These numbers may be far off, and don't count as results."]}, "run_times": {"this_calculation": ["The learned potential PET-OMat, finite-difference Hessian to precondition DFT's relaxation, 5 runs (10 atoms): 1 s each on 4 vCPUs (Intel Xeon), summing to 5 s.", "VASP, vdW-DF3-opt2 relaxation in a fixed cell for the elastic constants, 5 runs (10 atoms, 10×10×10 k-mesh, spin-polarised, 1 step): 6.1 to 37 min each on 16 vCPUs, summing to 1.7 h.", "Together these used 27 vCPU-hours."]}}